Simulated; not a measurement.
{"formula": "HfTiAuN", "space_group": "Cmcm", "property": "optical response and colour of a metal", "method": {"name": "r²SCAN", "program": "dft", "known_error": "In our tests on 21 metals, its reflectance near 633 nm missed the measured one by 4 percentage points in the median, but by 19 to 28 in copper, TiN and AuAl₂, and in an earlier test by 38 in VN."}, "notes": ["The spectrum is that of independent particles, without local fields or spin–orbit coupling. The free electrons' damping isn't calculated, but taken as 0.1 eV. The transitions between bands are smeared by 0.1 eV, and their lifetimes, which would smooth peaks and dips, are left out.", "A reflectance is a flat surface's at normal incidence, and the colour is that of its mirror reflection in daylight. They and ε are means over polarisations. The film is free-standing and has that mean ε, and the sunlight is AM1.5G. The sphere is far smaller than the wavelength, and a value for a range is a mean over photon energy.", "r²SCAN puts the filled d bands of Au too high, so any transitions from them begin too low, in a true metal by some tenths of an eV.", "The lowest plasmon is taken as the first energy at which ε₁ rises through zero with an ε₂ under 2, or under 5 if that zero is sharp. The strongest peak of energy loss can lie far higher. Over 8 eV ε₁ often grazes zero, so the plasmon can be many eV wide, and another zero could have counted. Its energy hasn't been tested against measurement."], "structure": {"cell": {"a": 3.122, "b": 17.064, "c": 4.313}, "sites": [["Hf", "4c", 0, 0.1122, 0.25], ["Ti", "4c", 0, 0.2837, 0.25], ["Au", "4c", 0, 0.4503, 0.25], ["N", "4c", 0, 0.7024, 0.25]], "relaxed_in": "r²SCAN", "starting_structure": "a calculated one from the Open Quantum Materials Database"}, "values": {"unscreened_plasma_energy_of_free_electrons_eV": 3.2, "least_unscreened_plasma_energy_over_polarisations_eV": 2.34, "polarisation_of_plasmon_and_onset": "along a", "lowest_plasmon_eV": 14.91, "interband_onset_eV": null, "reflectance_percent": {"450 nm": 49, "550 nm": 51, "633 nm": 54, "650 nm": 55}, "permittivity_at_633_nm": {"ε1": 0.77, "ε2": 20}, "interband_ε2": {"0.5 eV": 55, "0.75 eV": 44, "1 eV": 32, "1.25 eV": 27, "1.5 eV": 26, "2 eV": 20, "3 eV": 14, "5 eV": 8.8}, "colour_CIELAB": {"L*": 77, "a*": 2, "b*": 2, "C*": 3}, "sunlight_absorbed_by_an_opaque_piece_percent": 44, "daylight_through_a_10_nm_film_percent": 25, "width_of_hyperbolic_range_eV": 0.0, "absorption_of_a_small_sphere_in_water_um2_per_um3": {"400 to 700 nm": 15, "700 to 1350 nm": 4.7}, "mean_interband_ε2_from_800_to_2500_nm": 35}, "ground_state": {"method": "r²SCAN", "program": "dft", "energy_above_hull_meV_per_atom": 0, "magnetic_order": "none"}, "notes_on_the_results": {"notes": ["The free electrons' plasma energy is 3.20 eV (3.9 along a, 2.3 along b and 3.1 along c). The plasmon is given for light polarised along a, where the crystal conducts best. That polarisation's ε₁ first rises through zero at 1.21 eV, but with an ε₂ of 29 that is too damped to count as a plasmon. The lowest zero that is sharp, or has little loss, is the plasmon at 14.91 eV.", "For light polarised along a, the ε₂ of the transitions between bands is already over 1 at 0.3 eV, the lowest energy that is looked at, so no onset is given. A clear window, in which it stays under 1 just above the plasmon, is looked for only where the plasmon lies under 5 eV.", "At 633 nm, by axis, ε is −0.12 + 21i along a, 5.3 + 26i along b and −2.9 + 14i along c. Depending on the polarisation, it reflects 55% along a, 55% along b and 53% along c, a contrast of 2 points.", "The absorption of a small sphere of it in water has no strong, clear peak between 0.5 and 5 eV, but rises to 48 μm² per μm³ by 5 eV. The sphere's plasmon needs ε₁ near −3.5 and a small ε₂.", "From 0.36 eV to 2.95 eV, ε₁ is negative for one polarisation and positive for another, and that is the widest of several such stretches. But to count as hyperbolic it has to be larger in size than ε₂ in both, and no such range is 0.05 eV wide. Within that stretch it comes nearest at 0.92 eV, where ε is −12 + 41i along a, 14 + 22i along b and −4.6 + 48i along c."]}, "run_times": {"this_property": ["r²SCAN single point with independent-particle optics (8 atoms, 560 k-points, 280-point k-mesh for the optics, 120 bands, k·p interpolation between the k-points): 1.7 min on 4 vCPUs (AMD EPYC)."]}}